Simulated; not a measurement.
{"material": "amorphous Y₀.₉Hf₀.₁O₁.₁₃N₀.₂₈ on GaN", "family": "amorphous insulators on GaN and silicon carbide", "design": {"channel": "GaN", "host": "Y", "guest": "Hf", "share": 0.1, "nitrogen": 0.2}, "what": "one periodic stack of amorphous Y₀.₉Hf₀.₁O₁.₁₃N₀.₂₈ and GaN(0001), with two interfaces", "formula": "Ga120Hf4Y40H18N134O56", "method": "Quenched from the melt with the learned potential PET-MAD, and partly relaxed in r²SCAN with the channel's inner planes held. The barriers use this stack's line-up, HSE06 edges for the channel, and dielectric-dependent PBE0 edges for the vibrating glass. The channel is two mirrored halves, whose backs are capped with hydrogen and face each other across a gap.", "check_against_measurements": {"summary": "Barriers for holes were compared with 18 photoemission values from three groups, mostly of simple oxides on GaN. A change of insulator within one group's values was 0.63 eV off, against 1.03 eV for predicting no change, but among the metal oxides alone it was hardly better than predicting no change. Barriers for electrons failed the same check (1.6 eV off, no better than no change), and oxynitrides, the interface's own dipole and the other properties are unchecked.", "properties": {"barrier for holes": {"bar": "missed, with an error in a change of 0.63 eV, where 0.5 was allowed and predicting no change gives 1.03", "least_change_taken_as_resolved": "0.65 eV"}}, "failed": {"barrier for electrons": "an error in a change of 1.63 eV, against a bar of 0.50 and 1.60 for predicting no change"}}, "known_limit": "Against 12 measured cases on GaN and SiC, ten of this method's conduction edges were within about 0.8 eV, as often high as low. MgO's was about 3 eV too low, and that of an oxide of Al and Ti 1.5 eV too high. So a change in the barrier for electrons between insulators was no better than predicting none.", "caveats": ["By our own rule, a cell is partly crystallised if its cations' strongest Bragg peak is over half a perfect crystal's. Glassy ones have 0.15 to 0.4 of it, and some lie between.", "The hybrid's gaps of these glasses can miss those of real films by about 2 eV either way. Silica's is 9.9 eV against a measured 8.9 (Afanas'ev and Stesmans, 2000), and MgO's barriers on GaN are 2.3 eV for holes and 0.1 for electrons, against a measured 1.2 and 2.8 (Supardan and colleagues, 2019)."], "quench_ps": 13.8, "partly_crystallised": false, "strongest_bragg_peak_of_the_cations": 0.378, "barriers_ev": {"electrons": 1.648, "holes": -0.849}, "r2scan_gap_at_one_k_point_ev": 1.053, "largest_force_left_ev_angstrom": 0.147, "structure_from_learned_potential": {"lattice_angstrom": [[9.567, 5.524, 0.0], [-9.567, 5.524, 0.0], [0.0, 0.0, 48.178]], "sites_fractional": [["Ga", 0.9859, 0.4777, 0.5855], ["Ga", 0.1664, 0.8457, 0.584], ["Ga", 0.9997, 0.0049, 0.5852], ["Ga", 0.176, 0.3361, 0.5807], ["Ga", 0.3269, 0.6621, 0.5843], ["Ga", 0.3384, 0.1626, 0.5711], ["Ga", 0.5005, 0.506, 0.5813], ["Ga", 0.6668, 0.8361, 0.5761], ["Ga", 0.5112, 0.0046, 0.5872], ["Ga", 0.6638, 0.3391, 0.5826], ["Ga", 0.8371, 0.6693, 0.5832], ["Ga", 0.8408, 0.1906, 0.5836], ["N", 0.157, 0.6642, 0.5728], ["N", 0.3435, 0.9972, 0.5677], ["N", 0.1683, 0.1632, 0.5686], ["N", 0.3357, 0.5054, 0.568], ["N", 0.4962, 0.8315, 0.5702], ["N", 0.4988, 0.3389, 0.5673], ["N", 0.6713, 0.6707, 0.5684], ["N", 0.8337, 0.0102, 0.5715], ["N", 0.6665, 0.1717, 0.5695], ["N", 0.8337, 0.5016, 0.5696], ["N", 0.9977, 0.8397, 0.5694], ["N", 0.0125, 0.3347, 0.5665], ["Ga", 0.1641, 0.6651, 0.5304], ["Ga", 0.3346, 0.9956, 0.5273], ["Ga", 0.1639, 0.1662, 0.5273], ["Ga", 0.3333, 0.5012, 0.5281], ["Ga", 0.4973, 0.833, 0.5286], ["Ga", 0.503, 0.3367, 0.5268], ["Ga", 0.668, 0.6663, 0.5277], ["Ga", 0.8354, 0.0036, 0.5288], ["Ga", 0.6659, 0.1665, 0.5292], ["Ga", 0.8345, 0.5004, 0.529], ["Ga", 0.9998, 0.8341, 0.529], ["Ga", 0.0011, 0.3342, 0.5275], ["N", 0.0, 0.5, 0.5152], ["N", 0.1667, 0.8333, 0.5152], ["N", 0.0, 0.0, 0.5152], ["N", 0.1667, 0.3333, 0.5152], ["N", 0.3333, 0.6667, 0.5152], ["N", 0.3333, 0.1667, 0.5152], ["N", 0.5, 0.5, 0.5152], ["N", 0.6667, 0.8333, 0.5152], ["N", 0.5, 0.0, 0.5152], ["N", 0.6667, 0.3333, 0.5152], ["N", 0.8333, 0.6667, 0.5152], ["N", 0.8333, 0.1667, 0.5152], ["Ga", 0.0, 0.5, 0.4746], ["Ga", 0.1667, 0.8333, 0.4746], ["Ga", 0.0, 0.0, 0.4746], ["Ga", 0.1667, 0.3333, 0.4746], ["Ga", 0.3333, 0.6667, 0.4746], ["Ga", 0.3333, 0.1667, 0.4746], ["Ga", 0.5, 0.5, 0.4746], ["Ga", 0.6667, 0.8333, 0.4746], ["Ga", 0.5, 0.0, 0.4746], ["Ga", 0.6667, 0.3333, 0.4746], ["Ga", 0.8333, 0.6667, 0.4746], ["Ga", 0.8333, 0.1667, 0.4746], ["N", 0.1667, 0.6667, 0.4613], ["N", 0.3333, 1.0, 0.4613], ["N", 0.1667, 0.1667, 0.4613], ["N", 0.3333, 0.5, 0.4613], ["N", 0.5, 0.8333, 0.4613], ["N", 0.5, 0.3333, 0.4613], ["N", 0.6667, 0.6667, 0.4613], ["N", 0.8333, 1.0, 0.4613], ["N", 0.6667, 0.1667, 0.4613], ["N", 0.8333, 0.5, 0.4613], ["N", 0.0, 0.8333, 0.4613], ["N", 1.0, 0.3333, 0.4613], ["Ga", 0.1667, 0.6667, 0.4206], ["Ga", 0.3333, 1.0, 0.4206], ["Ga", 0.1667, 0.1667, 0.4206], ["Ga", 0.3333, 0.5, 0.4206], ["Ga", 0.5, 0.8333, 0.4206], ["Ga", 0.5, 0.3333, 0.4206], ["Ga", 0.6667, 0.6667, 0.4206], ["Ga", 0.8333, 1.0, 0.4206], ["Ga", 0.6667, 0.1667, 0.4206], ["Ga", 0.8333, 0.5, 0.4206], ["Ga", 0.0, 0.8333, 0.4206], ["Ga", 1.0, 0.3333, 0.4206], ["N", 0.0, 0.5, 0.4074], ["N", 0.1667, 0.8333, 0.4074], ["N", 0.0, 0.0, 0.4074], ["N", 0.1667, 0.3333, 0.4074], ["N", 0.3333, 0.6667, 0.4074], ["N", 0.3333, 0.1667, 0.4074], ["N", 0.5, 0.5, 0.4074], ["N", 0.6667, 0.8333, 0.4074], ["N", 0.5, 0.0, 0.4074], ["N", 0.6667, 0.3333, 0.4074], ["N", 0.8333, 0.6667, 0.4074], ["N", 0.8333, 0.1667, 0.4074], ["Ga", 0.0, 0.5, 0.3667], ["Ga", 0.1667, 0.8333, 0.3667], ["Ga", 0.0, 0.0, 0.3667], ["Ga", 0.1667, 0.3333, 0.3667], ["Ga", 0.3333, 0.6667, 0.3667], ["Ga", 0.3333, 0.1667, 0.3667], ["Ga", 0.5, 0.5, 0.3667], ["Ga", 0.6667, 0.8333, 0.3667], ["Ga", 0.5, 0.0, 0.3667], ["Ga", 0.6667, 0.3333, 0.3667], ["Ga", 0.8333, 0.6667, 0.3667], ["Ga", 0.8333, 0.1667, 0.3667], ["N", 0.1667, 0.6667, 0.3535], ["N", 0.3333, 1.0, 0.3535], ["N", 0.1667, 0.1667, 0.3535], ["N", 0.3333, 0.5, 0.3535], ["N", 0.5, 0.8333, 0.3535], ["N", 0.5, 0.3333, 0.3535], ["N", 0.6667, 0.6667, 0.3535], ["N", 0.8333, 1.0, 0.3535], ["N", 0.6667, 0.1667, 0.3535], ["N", 0.8333, 0.5, 0.3535], ["N", 0.0, 0.8333, 0.3535], ["N", 1.0, 0.3333, 0.3535], ["H", 0.3333, 1.0, 0.3323], ["H", 0.1667, 0.1667, 0.3323], ["H", 0.3333, 0.5, 0.3323], ["H", 0.5, 0.8333, 0.3323], ["H", 0.6667, 0.6667, 0.3323], ["H", 0.6667, 0.1667, 0.3323], ["H", 0.8333, 0.5, 0.3323], ["H", 0.0, 0.8333, 0.3323], ["H", 1.0, 0.3333, 0.3323], ["Ga", 0.9911, 0.4933, 0.0007], ["Ga", 0.163, 0.8275, 1.0], ["Ga", 0.9946, 0.9992, 0.9995], ["Ga", 0.1759, 0.3426, 0.0001], ["Ga", 0.3274, 0.6637, 0.0018], ["Ga", 0.3261, 0.1624, 0.9968], ["Ga", 0.5021, 0.4918, 0.9964], ["Ga", 0.657, 0.8242, 0.9981], ["Ga", 0.499, 0.9985, 0.0073], ["Ga", 0.6614, 0.3266, 0.9997], ["Ga", 0.8309, 0.6646, 0.0071], ["Ga", 0.8395, 0.1651, 0.0001], ["N", 0.1582, 0.6607, 0.0141], ["N", 0.3297, 0.9976, 0.0126], ["N", 0.1638, 0.1661, 0.0123], ["N", 0.3431, 0.5045, 0.014], ["N", 0.4973, 0.8308, 0.014], ["N", 0.4942, 0.3238, 0.0126], ["N", 0.6628, 0.663, 0.0129], ["N", 0.8247, 0.9921, 0.0127], ["N", 0.6703, 0.1643, 0.0135], ["N", 0.8249, 0.4943, 0.0141], ["N", 0.9987, 0.8335, 0.0135], ["N", 0.002, 0.3325, 0.0135], ["Ga", 0.1656, 0.6658, 0.0542], ["Ga", 0.3313, 0.0007, 0.0542], ["Ga", 0.1669, 0.1672, 0.0532], ["Ga", 0.335, 0.5001, 0.0539], ["Ga", 0.5001, 0.8315, 0.0549], ["Ga", 0.4986, 0.3324, 0.0531], ["Ga", 0.6636, 0.6657, 0.0541], ["Ga", 0.8321, 0.9987, 0.0535], ["Ga", 0.6691, 0.1681, 0.0547], ["Ga", 0.8325, 0.498, 0.055], ["Ga", 0.0012, 0.8351, 0.0546], ["Ga", 0.0011, 0.3333, 0.054], ["N", 0.0, 0.5, 0.0672], ["N", 0.1667, 0.8333, 0.0672], ["N", 0.0, 0.0, 0.0672], ["N", 0.1667, 0.3333, 0.0672], ["N", 0.3333, 0.6667, 0.0672], ["N", 0.3333, 0.1667, 0.0672], ["N", 0.5, 0.5, 0.0672], ["N", 0.6667, 0.8333, 0.0672], ["N", 0.5, 0.0, 0.0672], ["N", 0.6667, 0.3333, 0.0672], ["N", 0.8333, 0.6667, 0.0672], ["N", 0.8333, 0.1667, 0.0672], ["Ga", 0.0, 0.5, 0.1078], ["Ga", 0.1667, 0.8333, 0.1078], ["Ga", 0.0, 0.0, 0.1078], ["Ga", 0.1667, 0.3333, 0.1078], ["Ga", 0.3333, 0.6667, 0.1078], ["Ga", 0.3333, 0.1667, 0.1078], ["Ga", 0.5, 0.5, 0.1078], ["Ga", 0.6667, 0.8333, 0.1078], ["Ga", 0.5, 0.0, 0.1078], ["Ga", 0.6667, 0.3333, 0.1078], ["Ga", 0.8333, 0.6667, 0.1078], ["Ga", 0.8333, 0.1667, 0.1078], ["N", 0.1667, 0.6667, 0.1211], ["N", 0.3333, 1.0, 0.1211], ["N", 0.1667, 0.1667, 0.1211], ["N", 0.3333, 0.5, 0.1211], ["N", 0.5, 0.8333, 0.1211], ["N", 0.5, 0.3333, 0.1211], ["N", 0.6667, 0.6667, 0.1211], ["N", 0.8333, 1.0, 0.1211], ["N", 0.6667, 0.1667, 0.1211], ["N", 0.8333, 0.5, 0.1211], ["N", 0.0, 0.8333, 0.1211], ["N", 1.0, 0.3333, 0.1211], ["Ga", 0.1667, 0.6667, 0.1617], ["Ga", 0.3333, 1.0, 0.1617], ["Ga", 0.1667, 0.1667, 0.1617], ["Ga", 0.3333, 0.5, 0.1617], ["Ga", 0.5, 0.8333, 0.1617], ["Ga", 0.5, 0.3333, 0.1617], ["Ga", 0.6667, 0.6667, 0.1617], ["Ga", 0.8333, 1.0, 0.1617], ["Ga", 0.6667, 0.1667, 0.1617], ["Ga", 0.8333, 0.5, 0.1617], ["Ga", 0.0, 0.8333, 0.1617], ["Ga", 1.0, 0.3333, 0.1617], ["N", 0.0, 0.5, 0.175], ["N", 0.1667, 0.8333, 0.175], ["N", 0.0, 0.0, 0.175], ["N", 0.1667, 0.3333, 0.175], ["N", 0.3333, 0.6667, 0.175], ["N", 0.3333, 0.1667, 0.175], ["N", 0.5, 0.5, 0.175], ["N", 0.6667, 0.8333, 0.175], ["N", 0.5, 0.0, 0.175], ["N", 0.6667, 0.3333, 0.175], ["N", 0.8333, 0.6667, 0.175], ["N", 0.8333, 0.1667, 0.175], ["Ga", 0.0, 0.5, 0.2156], ["Ga", 0.1667, 0.8333, 0.2156], ["Ga", 0.0, 0.0, 0.2156], ["Ga", 0.1667, 0.3333, 0.2156], ["Ga", 0.3333, 0.6667, 0.2156], ["Ga", 0.3333, 0.1667, 0.2156], ["Ga", 0.5, 0.5, 0.2156], ["Ga", 0.6667, 0.8333, 0.2156], ["Ga", 0.5, 0.0, 0.2156], ["Ga", 0.6667, 0.3333, 0.2156], ["Ga", 0.8333, 0.6667, 0.2156], ["Ga", 0.8333, 0.1667, 0.2156], ["N", 0.1667, 0.6667, 0.2289], ["N", 0.3333, 1.0, 0.2289], ["N", 0.1667, 0.1667, 0.2289], ["N", 0.3333, 0.5, 0.2289], ["N", 0.5, 0.8333, 0.2289], ["N", 0.5, 0.3333, 0.2289], ["N", 0.6667, 0.6667, 0.2289], ["N", 0.8333, 1.0, 0.2289], ["N", 0.6667, 0.1667, 0.2289], ["N", 0.8333, 0.5, 0.2289], ["N", 0.0, 0.8333, 0.2289], ["N", 1.0, 0.3333, 0.2289], ["H", 0.3333, 1.0, 0.2501], ["H", 0.1667, 0.1667, 0.2501], ["H", 0.3333, 0.5, 0.2501], ["H", 0.5, 0.8333, 0.2501], ["H", 0.6667, 0.6667, 0.2501], ["H", 0.6667, 0.1667, 0.2501], ["H", 0.8333, 0.5, 0.2501], ["H", 0.0, 0.8333, 0.2501], ["H", 1.0, 0.3333, 0.2501], ["O", 0.0527, 0.7322, 0.9078], ["Y", 0.285, 0.2176, 0.8725], ["Y", 0.6937, 0.2316, 0.6438], ["O", 0.2633, 0.0488, 0.8989], ["Y", 0.9041, 0.5957, 0.7003], ["O", 0.2461, 0.6812, 0.7982], ["O", 0.7198, 0.3604, 0.9072], ["O", 0.2981, 0.7784, 0.7302], ["O", 0.2087, 0.3272, 0.6184], ["O", 0.143, 0.8162, 0.9625], ["Y", 0.72, 0.5743, 0.772], ["O", 0.4074, 0.8807, 0.6804], ["O", 0.5536, 0.7636, 0.8249], ["O", 0.3469, 0.1404, 0.8121], ["N", 0.8036, 0.1324, 0.6663], ["N", 0.1776, 0.4135, 0.6742], ["Y", 0.4897, 0.7681, 0.8682], ["N", 0.0139, 0.4003, 0.9146], ["Y", 0.2407, 0.8561, 0.8791], ["O", 0.5005, 0.2765, 0.8662], ["Y", 0.7088, 0.9077, 0.794], ["O", 0.7053, 0.2551, 0.8286], ["O", 0.7189, 0.5441, 0.7272], ["Y", 0.0824, 0.2533, 0.9332], ["Y", 0.6038, 0.8991, 0.6648], ["Y", 0.9732, 0.952, 0.7417], ["N", 0.1597, 0.8364, 0.8379], ["Y", 0.028, 0.6147, 0.8212], ["Y", 0.4136, 0.5853, 0.9413], ["O", 0.6239, 0.8019, 0.96], ["O", 0.7425, 0.783, 0.76], ["Hf", 0.8275, 0.1344, 0.7081], ["O", 0.711, 0.3949, 0.6771], ["O", 0.4097, 0.3378, 0.7279], ["Y", 0.1337, 0.6353, 0.9395], ["O", 0.9779, 0.041, 0.91], ["Y", 0.2391, 0.26, 0.6997], ["O", 0.83, 0.5775, 0.8487], ["Y", 0.6522, 0.5241, 0.6477], ["O", 0.6899, 0.7919, 0.8815], ["Y", 0.322, 0.1677, 0.7629], ["N", 0.19, 0.9232, 0.62], ["O", 0.2593, 0.3573, 0.9031], ["Y", 0.6314, 0.1582, 0.8741], ["Y", 0.8931, 0.994, 0.8676], ["O", 0.3102, 0.1427, 0.9582], ["Y", 0.5173, 0.9562, 0.7349], ["O", 0.5075, 0.5372, 0.6183], ["Y", 0.1025, 0.9818, 0.8149], ["Y", 0.5944, 0.3093, 0.7195], ["O", 0.9507, 0.4777, 0.9634], ["Y", 0.5481, 0.3188, 0.8215], ["O", 0.426, 0.0891, 0.7272], ["O", 0.5771, 0.5303, 0.8102], ["O", 0.1816, 0.0749, 0.7265], ["O", 0.0417, 0.5391, 0.7228], ["Hf", 0.3533, 0.5048, 0.6479], ["O", 0.7955, 0.1109, 0.8611], ["N", 0.6962, 0.9245, 0.7107], ["O", 0.9784, 0.997, 0.9616], ["Y", 0.9943, 0.8484, 0.6477], ["Y", 0.2334, 0.9336, 0.7054], ["O", 0.928, 0.6496, 0.7848], ["Y", 0.6553, 0.7002, 0.7096], ["O", 0.1111, 0.7325, 0.6731], ["O", 0.0792, 0.0804, 0.7768], ["O", 0.8667, 0.1733, 0.9612], ["O", 0.8128, 0.7157, 0.6782], ["Y", 0.5054, 0.3046, 0.9365], ["N", 0.8938, 0.327, 0.6151], ["Y", 0.7787, 0.9721, 0.9359], ["O", 0.3183, 0.6796, 0.9643], ["Y", 0.3081, 0.8344, 0.6398], ["O", 0.8363, 0.6774, 0.6213], ["O", 0.2222, 0.9227, 0.7766], ["N", 0.5624, 0.9848, 0.7805], ["O", 0.0089, 0.0423, 0.6237], ["Y", 0.0588, 0.276, 0.7699], ["Hf", 0.817, 0.302, 0.9364], ["Y", 0.1202, 0.9585, 0.935], ["O", 0.8612, 0.8723, 0.827], ["O", 0.8637, 0.1296, 0.7944], ["Y", 0.9168, 0.2761, 0.8316], ["O", 0.706, 0.1077, 0.9165], ["Y", 0.9058, 0.5308, 0.8854], ["O", 0.1682, 0.0508, 0.6716], ["Y", 0.7238, 0.2186, 0.7781], ["O", 0.9733, 0.4024, 0.7922], ["N", 0.5325, 0.0016, 0.6261], ["Y", 0.3635, 0.5626, 0.8088], ["Y", 0.1182, 0.6998, 0.7586], ["O", 0.0113, 0.1788, 0.7265], ["O", 0.3439, 0.5326, 0.8537], ["O", 0.3904, 0.3397, 0.6611], ["Y", 0.2583, 0.157, 0.6337], ["O", 0.2687, 0.3795, 0.7831], ["N", 0.5067, 0.6533, 0.6737], ["Y", 0.2202, 0.6229, 0.6963], ["O", 0.6552, 0.2857, 0.9624], ["O", 0.4597, 0.9483, 0.8618], ["Hf", 0.1866, 0.4853, 0.8829], ["O", 0.3134, 0.6471, 0.6232], ["Y", 0.7065, 0.6752, 0.8431], ["Y", 0.0089, 0.2545, 0.6437], ["O", 0.2161, 0.3912, 0.9632], ["N", 0.5205, 0.4795, 0.9579], ["O", 0.5983, 0.3278, 0.7735], ["N", 0.3037, 0.6735, 0.9011], ["O", 0.0971, 0.1322, 0.8474], ["N", 0.7204, 0.1985, 0.7314], ["Y", 0.3623, 0.915, 0.8079], ["O", 0.6217, 0.3494, 0.6191], ["O", 0.024, 0.7903, 0.7269], ["N", 0.0377, 0.48, 0.8564]]}, "structure_after_r2scan": {"lattice_angstrom": [[9.567, 5.524, 0.0], [-9.567, 5.524, 0.0], [0.0, 0.0, 48.178]], "sites_fractional": [["Ga", 0.9864, 0.4771, 0.5859], ["Ga", 0.1674, 0.847, 0.5842], ["Ga", 0.0005, 0.0049, 0.5854], ["Ga", 0.1769, 0.3362, 0.5812], ["Ga", 0.3281, 0.6618, 0.5846], ["Ga", 0.3383, 0.1628, 0.5718], ["Ga", 0.5019, 0.5069, 0.5823], ["Ga", 0.6668, 0.8359, 0.5768], ["Ga", 0.5128, 0.0058, 0.5875], ["Ga", 0.6644, 0.3388, 0.5829], ["Ga", 0.8387, 0.6696, 0.5834], ["Ga", 0.8418, 0.1905, 0.584], ["N", 0.1583, 0.6648, 0.5728], ["N", 0.3446, 0.9987, 0.5677], ["N", 0.1683, 0.1636, 0.5685], ["N", 0.337, 0.5053, 0.5683], ["N", 0.4967, 0.8316, 0.5701], ["N", 0.4992, 0.3394, 0.5677], ["N", 0.6724, 0.6711, 0.5686], ["N", 0.8343, 0.01, 0.5716], ["N", 0.6682, 0.1727, 0.5695], ["N", 0.8345, 0.5013, 0.5697], ["N", 0.9986, 0.8402, 0.5694], ["N", 0.0137, 0.3351, 0.5667], ["Ga", 0.1639, 0.6649, 0.5308], ["Ga", 0.3349, 0.996, 0.5277], ["Ga", 0.1641, 0.1663, 0.5277], ["Ga", 0.3335, 0.5013, 0.5285], ["Ga", 0.4973, 0.833, 0.529], ["Ga", 0.5029, 0.3368, 0.5273], ["Ga", 0.6682, 0.6664, 0.5281], ["Ga", 0.8354, 0.0037, 0.5292], ["Ga", 0.6661, 0.1666, 0.5294], ["Ga", 0.8346, 0.5004, 0.5293], ["Ga", 0.9998, 0.8342, 0.5293], ["Ga", 0.0015, 0.3344, 0.5278], ["N", 0.0, 0.5, 0.5152], ["N", 0.1667, 0.8333, 0.5152], ["N", 0.0, 0.0, 0.5152], ["N", 0.1667, 0.3333, 0.5152], ["N", 0.3333, 0.6667, 0.5152], ["N", 0.3333, 0.1667, 0.5152], ["N", 0.5, 0.5, 0.5152], ["N", 0.6667, 0.8333, 0.5152], ["N", 0.5, 0.0, 0.5152], ["N", 0.6667, 0.3333, 0.5152], ["N", 0.8333, 0.6667, 0.5152], ["N", 0.8333, 0.1667, 0.5152], ["Ga", 0.0, 0.5, 0.4746], ["Ga", 0.1667, 0.8333, 0.4746], ["Ga", 0.0, 0.0, 0.4746], ["Ga", 0.1667, 0.3333, 0.4746], ["Ga", 0.3333, 0.6667, 0.4746], ["Ga", 0.3333, 0.1667, 0.4746], ["Ga", 0.5, 0.5, 0.4746], ["Ga", 0.6667, 0.8333, 0.4746], ["Ga", 0.5, 0.0, 0.4746], ["Ga", 0.6667, 0.3333, 0.4746], ["Ga", 0.8333, 0.6667, 0.4746], ["Ga", 0.8333, 0.1667, 0.4746], ["N", 0.1667, 0.6667, 0.4613], ["N", 0.3333, 1.0, 0.4613], ["N", 0.1667, 0.1667, 0.4613], ["N", 0.3333, 0.5, 0.4613], ["N", 0.5, 0.8333, 0.4613], ["N", 0.5, 0.3333, 0.4613], ["N", 0.6667, 0.6667, 0.4613], ["N", 0.8333, 1.0, 0.4613], ["N", 0.6667, 0.1667, 0.4613], ["N", 0.8333, 0.5, 0.4613], ["N", 0.0, 0.8333, 0.4613], ["N", 1.0, 0.3333, 0.4613], ["Ga", 0.1667, 0.6667, 0.4206], ["Ga", 0.3333, 1.0, 0.4206], ["Ga", 0.1667, 0.1667, 0.4206], ["Ga", 0.3333, 0.5, 0.4206], ["Ga", 0.5, 0.8333, 0.4206], ["Ga", 0.5, 0.3333, 0.4206], ["Ga", 0.6667, 0.6667, 0.4206], ["Ga", 0.8333, 1.0, 0.4206], ["Ga", 0.6667, 0.1667, 0.4206], ["Ga", 0.8333, 0.5, 0.4206], ["Ga", 0.0, 0.8333, 0.4206], ["Ga", 1.0, 0.3333, 0.4206], ["N", 0.0, 0.5, 0.4074], ["N", 0.1667, 0.8333, 0.4074], ["N", 0.0, 0.0, 0.4074], ["N", 0.1667, 0.3333, 0.4074], ["N", 0.3333, 0.6667, 0.4074], ["N", 0.3333, 0.1667, 0.4074], ["N", 0.5, 0.5, 0.4074], ["N", 0.6667, 0.8333, 0.4074], ["N", 0.5, 0.0, 0.4074], ["N", 0.6667, 0.3333, 0.4074], ["N", 0.8333, 0.6667, 0.4074], ["N", 0.8333, 0.1667, 0.4074], ["Ga", 0.0, 0.5, 0.3667], ["Ga", 0.1667, 0.8333, 0.3667], ["Ga", 0.0, 0.0, 0.3667], ["Ga", 0.1667, 0.3333, 0.3667], ["Ga", 0.3333, 0.6667, 0.3667], ["Ga", 0.3333, 0.1667, 0.3667], ["Ga", 0.5, 0.5, 0.3667], ["Ga", 0.6667, 0.8333, 0.3667], ["Ga", 0.5, 0.0, 0.3667], ["Ga", 0.6667, 0.3333, 0.3667], ["Ga", 0.8333, 0.6667, 0.3667], ["Ga", 0.8333, 0.1667, 0.3667], ["N", 0.1667, 0.6667, 0.3535], ["N", 0.3333, 1.0, 0.3535], ["N", 0.1667, 0.1667, 0.3535], ["N", 0.3333, 0.5, 0.3535], ["N", 0.5, 0.8333, 0.3535], ["N", 0.5, 0.3333, 0.3535], ["N", 0.6667, 0.6667, 0.3535], ["N", 0.8333, 1.0, 0.3535], ["N", 0.6667, 0.1667, 0.3535], ["N", 0.8333, 0.5, 0.3535], ["N", 0.0, 0.8333, 0.3535], ["N", 1.0, 0.3333, 0.3535], ["H", 0.3333, 1.0, 0.3323], ["H", 0.1667, 0.1667, 0.3323], ["H", 0.3333, 0.5, 0.3323], ["H", 0.5, 0.8333, 0.3323], ["H", 0.6667, 0.6667, 0.3323], ["H", 0.6667, 0.1667, 0.3323], ["H", 0.8333, 0.5, 0.3323], ["H", 0.0, 0.8333, 0.3323], ["H", 1.0, 0.3333, 0.3323], ["Ga", 0.9915, 0.493, 0.0003], ["Ga", 0.1637, 0.827, 0.9997], ["Ga", 0.9947, 0.9976, 0.9991], ["Ga", 0.1762, 0.3429, 0.9996], ["Ga", 0.3282, 0.6636, 0.0016], ["Ga", 0.3266, 0.1624, 0.9964], ["Ga", 0.503, 0.4917, 0.9957], ["Ga", 0.6588, 0.8253, 0.9979], ["Ga", 0.5, 0.999, 0.0065], ["Ga", 0.6619, 0.3261, 0.9992], ["Ga", 0.8315, 0.6643, 0.0062], ["Ga", 0.8406, 0.1647, 0.9995], ["N", 0.1588, 0.6603, 0.0141], ["N", 0.3306, 0.9977, 0.0126], ["N", 0.1639, 0.166, 0.0121], ["N", 0.3435, 0.5043, 0.0139], ["N", 0.4981, 0.8313, 0.014], ["N", 0.4951, 0.3239, 0.0124], ["N", 0.6637, 0.6632, 0.0128], ["N", 0.8261, 0.9925, 0.0128], ["N", 0.6715, 0.1642, 0.0133], ["N", 0.8251, 0.494, 0.014], ["N", 0.9994, 0.8327, 0.0136], ["N", 0.0023, 0.3323, 0.0134], ["Ga", 0.1655, 0.6657, 0.054], ["Ga", 0.3316, 0.0008, 0.0539], ["Ga", 0.1668, 0.1673, 0.0528], ["Ga", 0.3351, 0.5, 0.0535], ["Ga", 0.5001, 0.8317, 0.0545], ["Ga", 0.4986, 0.3324, 0.0527], ["Ga", 0.6638, 0.6656, 0.0537], ["Ga", 0.8321, 0.9988, 0.0532], ["Ga", 0.6692, 0.1681, 0.0543], ["Ga", 0.8324, 0.4981, 0.0546], ["Ga", 0.001, 0.8349, 0.0543], ["Ga", 0.0012, 0.3332, 0.0536], ["N", 0.0, 0.5, 0.0672], ["N", 0.1667, 0.8333, 0.0672], ["N", 0.0, 0.0, 0.0672], ["N", 0.1667, 0.3333, 0.0672], ["N", 0.3333, 0.6667, 0.0672], ["N", 0.3333, 0.1667, 0.0672], ["N", 0.5, 0.5, 0.0672], ["N", 0.6667, 0.8333, 0.0672], ["N", 0.5, 0.0, 0.0672], ["N", 0.6667, 0.3333, 0.0672], ["N", 0.8333, 0.6667, 0.0672], ["N", 0.8333, 0.1667, 0.0672], ["Ga", 0.0, 0.5, 0.1078], ["Ga", 0.1667, 0.8333, 0.1078], ["Ga", 0.0, 0.0, 0.1078], ["Ga", 0.1667, 0.3333, 0.1078], ["Ga", 0.3333, 0.6667, 0.1078], ["Ga", 0.3333, 0.1667, 0.1078], ["Ga", 0.5, 0.5, 0.1078], ["Ga", 0.6667, 0.8333, 0.1078], ["Ga", 0.5, 0.0, 0.1078], ["Ga", 0.6667, 0.3333, 0.1078], ["Ga", 0.8333, 0.6667, 0.1078], ["Ga", 0.8333, 0.1667, 0.1078], ["N", 0.1667, 0.6667, 0.1211], ["N", 0.3333, 1.0, 0.1211], ["N", 0.1667, 0.1667, 0.1211], ["N", 0.3333, 0.5, 0.1211], ["N", 0.5, 0.8333, 0.1211], ["N", 0.5, 0.3333, 0.1211], ["N", 0.6667, 0.6667, 0.1211], ["N", 0.8333, 1.0, 0.1211], ["N", 0.6667, 0.1667, 0.1211], ["N", 0.8333, 0.5, 0.1211], ["N", 0.0, 0.8333, 0.1211], ["N", 1.0, 0.3333, 0.1211], ["Ga", 0.1667, 0.6667, 0.1617], ["Ga", 0.3333, 1.0, 0.1617], ["Ga", 0.1667, 0.1667, 0.1617], ["Ga", 0.3333, 0.5, 0.1617], ["Ga", 0.5, 0.8333, 0.1617], ["Ga", 0.5, 0.3333, 0.1617], ["Ga", 0.6667, 0.6667, 0.1617], ["Ga", 0.8333, 1.0, 0.1617], ["Ga", 0.6667, 0.1667, 0.1617], ["Ga", 0.8333, 0.5, 0.1617], ["Ga", 0.0, 0.8333, 0.1617], ["Ga", 1.0, 0.3333, 0.1617], ["N", 0.0, 0.5, 0.175], ["N", 0.1667, 0.8333, 0.175], ["N", 0.0, 0.0, 0.175], ["N", 0.1667, 0.3333, 0.175], ["N", 0.3333, 0.6667, 0.175], ["N", 0.3333, 0.1667, 0.175], ["N", 0.5, 0.5, 0.175], ["N", 0.6667, 0.8333, 0.175], ["N", 0.5, 0.0, 0.175], ["N", 0.6667, 0.3333, 0.175], ["N", 0.8333, 0.6667, 0.175], ["N", 0.8333, 0.1667, 0.175], ["Ga", 0.0, 0.5, 0.2156], ["Ga", 0.1667, 0.8333, 0.2156], ["Ga", 0.0, 0.0, 0.2156], ["Ga", 0.1667, 0.3333, 0.2156], ["Ga", 0.3333, 0.6667, 0.2156], ["Ga", 0.3333, 0.1667, 0.2156], ["Ga", 0.5, 0.5, 0.2156], ["Ga", 0.6667, 0.8333, 0.2156], ["Ga", 0.5, 0.0, 0.2156], ["Ga", 0.6667, 0.3333, 0.2156], ["Ga", 0.8333, 0.6667, 0.2156], ["Ga", 0.8333, 0.1667, 0.2156], ["N", 0.1667, 0.6667, 0.2289], ["N", 0.3333, 1.0, 0.2289], ["N", 0.1667, 0.1667, 0.2289], ["N", 0.3333, 0.5, 0.2289], ["N", 0.5, 0.8333, 0.2289], ["N", 0.5, 0.3333, 0.2289], ["N", 0.6667, 0.6667, 0.2289], ["N", 0.8333, 1.0, 0.2289], ["N", 0.6667, 0.1667, 0.2289], ["N", 0.8333, 0.5, 0.2289], ["N", 0.0, 0.8333, 0.2289], ["N", 1.0, 0.3333, 0.2289], ["H", 0.3333, 1.0, 0.2501], ["H", 0.1667, 0.1667, 0.2501], ["H", 0.3333, 0.5, 0.2501], ["H", 0.5, 0.8333, 0.2501], ["H", 0.6667, 0.6667, 0.2501], ["H", 0.6667, 0.1667, 0.2501], ["H", 0.8333, 0.5, 0.2501], ["H", 0.0, 0.8333, 0.2501], ["H", 1.0, 0.3333, 0.2501], ["O", 0.0565, 0.7335, 0.9081], ["Y", 0.2885, 0.2148, 0.8722], ["Y", 0.697, 0.2323, 0.6449], ["O", 0.2684, 0.0497, 0.8995], ["Y", 0.9113, 0.5992, 0.7009], ["O", 0.2519, 0.6861, 0.7987], ["O", 0.7228, 0.3604, 0.9074], ["O", 0.3075, 0.7842, 0.7306], ["O", 0.2111, 0.3271, 0.6186], ["O", 0.1428, 0.8134, 0.9626], ["Y", 0.7306, 0.583, 0.7729], ["O", 0.4046, 0.8843, 0.6802], ["O", 0.5612, 0.7673, 0.8264], ["O", 0.3526, 0.1428, 0.8126], ["N", 0.8059, 0.134, 0.6671], ["N", 0.179, 0.4141, 0.6743], ["Y", 0.4958, 0.773, 0.8691], ["N", 0.0169, 0.399, 0.9149], ["Y", 0.245, 0.8568, 0.8795], ["O", 0.5056, 0.2811, 0.8666], ["Y", 0.715, 0.9114, 0.7953], ["O", 0.7099, 0.2594, 0.8298], ["O", 0.7278, 0.5504, 0.7281], ["Y", 0.0874, 0.2533, 0.9325], ["Y", 0.6011, 0.9001, 0.6666], ["Y", 0.9799, 0.9531, 0.7426], ["N", 0.1653, 0.8397, 0.8387], ["Y", 0.0358, 0.6208, 0.8218], ["Y", 0.421, 0.5944, 0.9407], ["O", 0.6256, 0.8036, 0.9601], ["O", 0.749, 0.7883, 0.7609], ["Hf", 0.8306, 0.134, 0.7092], ["O", 0.7146, 0.3964, 0.6775], ["O", 0.4141, 0.341, 0.7287], ["Y", 0.1352, 0.6325, 0.9392], ["O", 0.9816, 0.0407, 0.91], ["Y", 0.2438, 0.2625, 0.7007], ["O", 0.833, 0.58, 0.8492], ["Y", 0.6578, 0.5227, 0.6479], ["O", 0.6945, 0.7973, 0.8837], ["Y", 0.3273, 0.1661, 0.7634], ["N", 0.1926, 0.9263, 0.6197], ["O", 0.2617, 0.3548, 0.9026], ["Y", 0.6342, 0.1603, 0.8741], ["Y", 0.8975, 0.9958, 0.8674], ["O", 0.3117, 0.1431, 0.9582], ["Y", 0.5241, 0.9622, 0.7368], ["O", 0.514, 0.5441, 0.619], ["Y", 0.105, 0.9801, 0.8152], ["Y", 0.6021, 0.3145, 0.7211], ["O", 0.9492, 0.4773, 0.9635], ["Y", 0.5535, 0.3235, 0.8216], ["O", 0.4327, 0.094, 0.7276], ["O", 0.5846, 0.5355, 0.8106], ["O", 0.1876, 0.0773, 0.7268], ["O", 0.0542, 0.5478, 0.7226], ["Hf", 0.3568, 0.5059, 0.6489], ["O", 0.7997, 0.1129, 0.8614], ["N", 0.6953, 0.9247, 0.7113], ["O", 0.9752, 0.9868, 0.9616], ["Y", 0.9962, 0.848, 0.6486], ["Y", 0.2402, 0.9362, 0.7058], ["O", 0.9404, 0.6626, 0.7853], ["Y", 0.6575, 0.702, 0.7103], ["O", 0.1132, 0.737, 0.6727], ["O", 0.0861, 0.0821, 0.7773], ["O", 0.8688, 0.1704, 0.9611], ["O", 0.8114, 0.7128, 0.6778], ["Y", 0.5065, 0.3044, 0.9357], ["N", 0.8955, 0.3259, 0.6154], ["Y", 0.7804, 0.9684, 0.9346], ["O", 0.321, 0.6806, 0.9645], ["Y", 0.3083, 0.8343, 0.6397], ["O", 0.8415, 0.6775, 0.6213], ["O", 0.2319, 0.9272, 0.7764], ["N", 0.5692, 0.9895, 0.782], ["O", 0.0094, 0.041, 0.6237], ["Y", 0.0618, 0.2754, 0.7709], ["Hf", 0.8196, 0.3004, 0.9361], ["Y", 0.1194, 0.9535, 0.9344], ["O", 0.8636, 0.8712, 0.8278], ["O", 0.8707, 0.132, 0.796], ["Y", 0.9206, 0.2806, 0.8322], ["O", 0.7083, 0.1065, 0.9166], ["Y", 0.909, 0.5322, 0.8854], ["O", 0.1693, 0.0524, 0.6719], ["Y", 0.7322, 0.2233, 0.7792], ["O", 0.9743, 0.4028, 0.7927], ["N", 0.5348, 0.0019, 0.6262], ["Y", 0.3702, 0.5701, 0.8092], ["Y", 0.1275, 0.7038, 0.7589], ["O", 0.0132, 0.176, 0.7275], ["O", 0.3512, 0.5383, 0.8542], ["O", 0.3947, 0.3422, 0.6612], ["Y", 0.2586, 0.1565, 0.6346], ["O", 0.2698, 0.3873, 0.7843], ["N", 0.4979, 0.657, 0.6759], ["Y", 0.2339, 0.6308, 0.6963], ["O", 0.6524, 0.2818, 0.9622], ["O", 0.4631, 0.9504, 0.8623], ["Hf", 0.1929, 0.4872, 0.8829], ["O", 0.3142, 0.6468, 0.6231], ["Y", 0.7076, 0.6753, 0.8444], ["Y", 0.0107, 0.2546, 0.6447], ["O", 0.2158, 0.3929, 0.9632], ["N", 0.5219, 0.4802, 0.9574], ["O", 0.6077, 0.3337, 0.774], ["N", 0.3089, 0.6726, 0.9023], ["O", 0.1007, 0.1297, 0.8475], ["N", 0.7275, 0.2023, 0.7324], ["Y", 0.3686, 0.9202, 0.8087], ["O", 0.6248, 0.3491, 0.6193], ["O", 0.031, 0.7937, 0.7269], ["N", 0.0448, 0.4862, 0.8572]]}, "definitions": "The barrier for holes is the channel's valence edge less the insulator's, and that for electrons is the insulator's conduction edge less the channel's. By our own rule, the glass's valence edge passes over one filled level for every 20 anions, which in oxides usually puts it 0.2 to 0.7 eV under the highest, and with nitrogen can put it further. Its conduction edge passes over up to as many empty levels that are spread over fewer than ten atoms.", "run_times": ["r²SCAN and HSE06 on the channel's crystal (4 atoms): 11 s on 16 vCPUs (Intel Xeon).", "melt, quench and vibrations of the glass with PET-MAD, 6 runs (99 atoms): 1,020 to 1,263 s each on 4 vCPUs (Intel Xeon).", "r²SCAN relaxation of the glass in the DFT code, 6 runs (99 atoms): 107 to 675 s each on 16 vCPUs (AMD EPYC, Intel Xeon).", "levels of the glass in the DFT code, once with HSE06 and twice with dielectric-dependent PBE0, 6 runs (99 atoms): 338 to 445 s each on 16 vCPUs (AMD EPYC, Intel Xeon).", "melt and quench of the insulator on the channel with PET-MAD, 10 runs (282 atoms): 803 to 6,969 s each on 16 vCPUs (AMD EPYC, Intel Xeon).", "r²SCAN relaxation of the stack in the DFT code, 10 runs (372 atoms): 495 to 2,104 s each on 16 vCPUs (AMD EPYC, Intel Xeon)."]}